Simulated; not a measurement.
{"formula": "Ga8BiAs7", "space_group": "F-43m", "property": "lattice thermal conductivity", "of": {"temperature_K": 600}, "method": {"name": "the phonons' Boltzmann equation with three-phonon, four-phonon and isotope scattering, and wave-like tunnelling between branches, on forces from r²SCAN", "program": "The DFT code, phono3py 4.13 and FourPhonon 1.3, with our own scripts for the force constants", "known_error": "In our test of r²SCAN near 300 K on 44 crystals that are bonded in three dimensions, it lay typically 13% above single crystals' measured values and 50% above polycrystals', and one in ten was off by a factor of 2."}, "notes": ["The conductivity is the ordered model's. Scattering by disorder is left out, so the disordered alloy's may be several times lower, above all where it mixes unlike masses.", "The conductivity is a mean over directions, for the perfect lattice as it is at 0 K, whether or not that survives to this temperature.", "The force constants were fitted to the forces in 54 randomly displaced supercells, without the long-range forces of Born charges, for which the crystal's gap in r²SCAN is too narrow.", "The strongest bonds set the cubic forces' share, which says little of a loosely held atom.", "The carriers' medians are weighted by the heat that each mode carries, and that of the free path needn't be the product of the other two. These medians follow whichever modes still carry the heat, so more scattering can raise them.", "Branches are counted from the lowest at each wavevector.", "The phonons' mesh has 343 wavevectors, and a listed mode's share of the heat is that of all its equivalent wavevectors together. The modes nearest Γ also stand for the longer waves that the mesh misses, so their shares, and those of the lowest frequencies, depend on the mesh. The four-phonon rates are sampled at random, so the lifetime and share of a mode that is scattered mostly that way can be far off.", "Tunnelling between branches is in the conductivity, and is left out of the shares of the heat and of the medians. Tunnelling isn't calculated again for any figure in grains, with one isotope or without four-phonon scattering.", "The grains' walls are taken to scatter every phonon.", "This cell is nearly made up of copies of a smaller one, whose branches it folds together, so tunnelling's share isn't settled. In our test, on structures that a learned potential relaxed and with its forces, practically pure MgO, Si and AlN in cells of 16 to 64 atoms got 11 to 25% less conductivity than in their own cells, and up to 22% of it counted as tunnelling, against under 1%.", "Wavevectors q are in the reciprocal axes of the conventional cell.", "The vibrations are calculated without spin–orbit coupling, which can shift them with such heavy atoms.", "The remaining notes are on the crystal's structure and ground state.", "Without spin–orbit coupling, the gap in r²SCAN of a compound of Pb, Bi or Po can be far wider than the real one, as it is in PbTe and Bi₂Te₃.", "With spin–orbit coupling a gap in r²SCAN is usually too narrow, so it needn't be nearer the real one than the gap without."], "structure": {"cell": {"a": 11.507}, "sites": [["Ga", "16e", 0.1312, 0.1312, 0.1312], ["Ga", "16e", 0.6246, 0.6246, 0.6246], ["Bi", "4a", 0, 0, 0], ["As", "4b", 0.5, 0.5, 0.5], ["As", "24g", 0.0001, 0.25, 0.25]], "relaxed_in": "r²SCAN", "starting_structure": "an ordered model of a disordered alloy, made by putting other elements into a structure from the Materials Project or the Crystallography Open Database and relaxing it with the learned potential PET-OMat"}, "values": {"conductivity_W_per_m_K": 8.3, "isotopically_pure_conductivity_W_per_m_K": 8.4, "conductivity_in_100_nm_grains_W_per_m_K": 4.9, "lattice_thermal_diffusivity_mm2_per_s": 4.9, "isochoric_heat_capacity_MJ_per_m3_K": 1.71, "heat_carriers": {"median_free_path_nm": 50, "median_speed_km_per_s": 2.3, "median_lifetime_ps": 29, "percent_of_heat_capacity_that_carries_half_the_heat": 1.5}, "frequency_below_which_heat_is_carried_cm-1": {"50%": 48, "90%": 115}, "percent_of_heat_by_frequency_cm-1": {"0 to 20": 9, "20 to 40": 34, "40 to 60": 18, "60 to 80": 12, "80 to 100": 11, "100 to 120": 7, "120 to 140": 3, "140 to 160": 2, "over 160": 4}, "percent_of_heat_by_branch": {"1": 21, "2": 18, "3": 17, "4": 5, "5": 3, "6": 2, "7 to 48": 34}, "modes_that_carry_the_most_heat": [{"branch": 3, "at": "q = (1/7, 1/7, 1/7)", "equivalent_wavevectors": 8, "frequency_cm-1": 35, "speed_km_per_s": 4.7, "lifetime_ps": 63, "percent_of_heat": 7.8}, {"branch": 3, "at": "q = (2/7, 0, 0)", "equivalent_wavevectors": 6, "frequency_cm-1": 36, "speed_km_per_s": 4.1, "lifetime_ps": 84, "percent_of_heat": 5.8}, {"branch": 2, "at": "q = (1/7, 1/7, 1/7)", "equivalent_wavevectors": 8, "frequency_cm-1": 18, "speed_km_per_s": 2.3, "lifetime_ps": 140, "percent_of_heat": 4.3}, {"branch": 1, "at": "q = (1/7, 1/7, 1/7)", "equivalent_wavevectors": 8, "frequency_cm-1": 18, "speed_km_per_s": 2.3, "lifetime_ps": 140, "percent_of_heat": 4.3}, {"branch": 1, "at": "q = (3/7, 1/7, 1/7)", "equivalent_wavevectors": 24, "frequency_cm-1": 35, "speed_km_per_s": 2.4, "lifetime_ps": 58, "percent_of_heat": 4.3}, {"branch": 1, "at": "q = (2/7, 2/7, 0)", "equivalent_wavevectors": 12, "frequency_cm-1": 25, "speed_km_per_s": 2.0, "lifetime_ps": 130, "percent_of_heat": 3.5}, {"branch": 2, "at": "q = (2/7, 0, 0)", "equivalent_wavevectors": 6, "frequency_cm-1": 24, "speed_km_per_s": 2.7, "lifetime_ps": 84, "percent_of_heat": 2.5}, {"branch": 1, "at": "q = (2/7, 0, 0)", "equivalent_wavevectors": 6, "frequency_cm-1": 24, "speed_km_per_s": 2.7, "lifetime_ps": 84, "percent_of_heat": 2.5}], "heat_capacity_weighted_anharmonic_linewidth_percent_of_frequency": 1.3, "cubic_forces_at_classical_thermal_displacements_percent_of_harmonic": 23, "four_phonon_percent_of_heat_carrying_phonons_scattering": 17, "tunnelling_percent_of_conductivity": null}, "ground_state": {"method": "r²SCAN", "program": "dft", "energy_above_hull_meV_per_atom": 37, "magnetic_order": "none"}, "notes_on_the_results": {"notes": ["The conductivity would be 21% higher without four-phonon scattering, and 2% lower in the relaxation-time approximation.", "Our own correction for the longest sound waves, which phono3py's mesh samples poorly, gives 13% of the conductivity.", "A separate calculation of its harmonic spectrum, by frozen waves, found no imaginary mode at its own wavevectors."]}, "run_times": {"this_property": ["Drawing of randomly displaced supercells: 1 s on 4 vCPUs (Intel Xeon).", "r²SCAN single point, 58 runs: from 26 s (48 atoms, 18 k-points) to 2.2 min (80 atoms, 3×3×3 k-mesh) on 16 vCPUs, summing to 49 min.", "phono3py and FourPhonon, phonon Boltzmann transport with three-phonon scattering and randomly sampled four-phonon processes, after a fit of force constants to given forces (16 atoms, 343 three-phonon q-points): 48 s on 16 vCPUs (Intel Xeon).", "Together these used 13 vCPU-hours."]}}